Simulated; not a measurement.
{"formula": "NiPdPtCu", "space_group": "I-4m2", "property": "electric field gradients and quadrupole couplings", "method": {"name": "r²SCAN", "program": "our DFT code", "known_error": "These runs use our DFT code's usual PAW data, as the ground state did."}, "notes": ["The gradients are for atoms at rest. Vzz is the tensor's principal value of largest size. A coupling is the size of eQVzz/h, for the isotope's tabulated quadrupole moment Q (Stone, IAEA, INDC(NDS)-0833, 2021).", "Spin–orbit coupling is left out, which can move the gradients at and beside Pt. In our tests it moved some heavy elements' by next to nothing, and Bi's in Bi₂Se₃ by over half.", "We haven't compared a gradient at Pt with measurement, so the known error doesn't cover it.", "The gradients are those of the magnetic state, whose order, uneven filling of the orbitals or slight distortion can give a site a gradient or an asymmetry that the structure's symmetry forbids. Where it makes a site's atoms differ, the largest is given. An NQR line leaves out the hyperfine field of that order, which would split it.", "The remaining notes are on the crystal's structure and ground state.", "r²SCAN can give a metal moments that are too large, or that the real one lacks, and can choose the wrong order."], "caution": "Some of these results are doubtful; see the notes after them.", "values": {"sites": {"Ni": {"Vzz_1e21_V_per_m2": 4.67, "asymmetry": 0.0, "isotope": "61Ni", "quadrupole_coupling_size_MHz": 18.3, "highest_NQR_line_MHz": 9.14}, "Pd": {"Vzz_1e21_V_per_m2": 2.62, "asymmetry": 0.0, "isotope": "105Pd", "quadrupole_coupling_size_MHz": 41.9, "highest_NQR_line_MHz": 12.6}, "Pt": {"Vzz_1e21_V_per_m2": 4.72, "asymmetry": 0.0, "Vzz_axis": "along c"}, "Cu": {"Vzz_1e21_V_per_m2": -0.74, "asymmetry": 0.0, "isotope": "63Cu", "quadrupole_coupling_size_MHz": 3.91, "highest_NQR_line_MHz": 1.96}}}, "structure": {"cell": {"a": 3.881, "c": 7.006}, "sites": [["Ni", "2a", 0, 0, 0], ["Pd", "2c", 0, 0.5, 0.25], ["Pt", "2d", 0, 0.5, 0.75], ["Cu", "2b", 0, 0, 0.5]], "relaxed_in": "r²SCAN", "starting_structure": "a calculated one from the Alexandria database"}, "ground_state": {"method": "r²SCAN", "program": "our DFT code", "energy_above_hull_meV_per_atom": 25, "magnetic_order": "ferromagnetic"}, "notes_on_the_results": {"notes": ["By Löwdin's projections in our DFT code, Pt's d orbitals hold 9.13 electrons, and dxy + dx²−y² − (dxz + dyz)/2 − dz² is −0.04, with z along the axis of Vzz. These counts move charge from anions to cations, so they compare only between sites with like neighbours, and to about 0.03 electron. A positive imbalance makes Vzz more positive, but uneven p orbitals, which aren't counted, often outweigh it.", "The gradient at Pd and Pt is what is left of large parts that cancel. In our repeats of gradients over 0.3 × 10²¹ V/m² that passed our other checks, our DFT code's and VASP's sizes differed by over a quarter at 3 of 36 sites of Pd.", "The gradient at Ni is less sure than the known error says. In our repeats of gradients over 0.3 × 10²¹ V/m² that passed our other checks, our DFT code's and VASP's sizes differed by over a quarter at 17 of 48 sites of Ni, against 4% of the sites of most other elements.", "At Ni, Pd and Cu, a coarser mesh of k-points may change the gradient by up to a quarter, or by 0.04 × 10²¹ V/m² where it is small.", "The remaining notes are on the crystal's structure and ground state.", "The crystal's relaxation began in space group F-43m with 4 atoms in the primitive cell, and didn't keep that symmetry."]}, "run_times": {"this_property": ["Our DFT code, r²SCAN single point with electric field gradients (8 atoms, 3,600 k-points, spin-polarised): 98 s on 16 vCPUs (Intel Xeon).", "Our DFT code, r²SCAN single point with electric field gradients on a coarser k-mesh as a check (8 atoms, 1,728 k-points, spin-polarised): 4.7 min on 4 vCPUs (Intel Xeon).", "Our DFT code, r²SCAN single point (8 atoms, 810 k-points, spin-polarised): 4.9 min on 4 vCPUs (Intel Xeon).", "Together these used 64 vCPU-minutes."]}}